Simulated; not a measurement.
{"formula": "CeGaSn2Cl8", "space_group": "P-1", "property": "refractive index and optical absorption", "method": {"name": "r²SCAN+U by independent particles, moved to HSE06's gap, without excitons, local fields, phonons or spin–orbit coupling", "program": "dft", "known_error": "We have no test on magnets, and in our tests on 54 other crystals with direct gaps over 1.2 eV, it missed the refractive index measured below the gap by 3% on average."}, "notes": ["In a magnet one shift for all transitions is crude, and those within an ion's own shell, which colour many such crystals, are missing. r²SCAN+U misplaces the f levels of Ce, so the transitions from or to them are unreliable.", "Spin–orbit coupling, which is left out, splits a partly filled f shell, and may change the gap and this spectrum markedly.", "The onsets share the error of HSE06's gap. We have no test on such magnets, and in our tests on 44 magnetic insulators of 3d metals HSE06 missed the measured gap by 0.7 eV on average.", "Coordinates of k are in the reciprocal axes of the conventional cell.", "The remaining notes are on the crystal's structure and ground state.", "In our tests on UO₂, CeO₂ and CeF₃, the gap in r²SCAN+U was about 1 to 3 eV too narrow (against the measured gaps in Chen and Kaltsoyannis, J. Phys. Chem. C 126, 11426, 2022; Lukens et al., Chemical Science, 2023; and Itoh et al., Journal of Luminescence, 2009).", "r²SCAN+U can choose the wrong magnetic order, or give one to a crystal that really has none."], "caution": "The crystal's structure or ground state is in some doubt; see the notes after the results.", "values": {"refractive_index_at_long_wavelengths": 1.84, "electronic_permittivity": 3.4, "refractive_index_at_589_nm": 1.88, "refractive_index_at_589_nm_by_polarisation": {"nearly perpendicular to the bc plane": 1.86, "nearly perpendicular to the ac plane": 1.88, "at 7° from c": 1.91}, "birefringence_at_long_wavelengths": 0.046, "birefringence_at_589_nm": 0.048, "abbe_number": 30, "onset_of_direct_absorption_at_1_per_μm_eV": 4.82, "onset_above_band_gap_eV": 0.98, "onset_of_direct_absorption_at_10_per_μm_eV": 5.71, "direct_absorption_at_589_nm_per_μm": 0, "efficiency_of_an_ideal_solar_cell_0.5_μm_thick_by_direct_absorption_percent": 0.0}, "structure": {"cell": {"a": 6.255, "b": 6.711, "c": 9.022, "alpha": 88.59, "beta": 87.27, "gamma": 89.61}, "sites": [["Ce", "1a", 0, 0, 0], ["Ga", "1b", 0, 0, 0.5], ["Sn", "2i", 0.4851, 0.5011, 0.2588], ["Cl", "2i", 0.2144, 0.8153, 0.764], ["Cl", "2i", 0.2606, 0.8742, 0.2249], ["Cl", "2i", 0.2555, 0.3391, 0.9596], ["Cl", "2i", 0.2792, 0.343, 0.5545]], "relaxed_in": "r²SCAN+U (U = 1 eV on Ce)", "starting_structure": "a calculated one from the Alexandria database"}, "ground_state": {"method": "r²SCAN+U", "program": "dft", "energy_above_hull_meV_per_atom": 93, "magnetic_order": "ferromagnetic", "kind_of_order_is_decided_in_this_method": false}, "notes_on_the_results": {"notes": ["Every transition is moved up by 1.97 eV, which makes the least direct gap 4.10 eV, as in HSE06. The band gap in HSE06 is 3.84 eV, and without phonons nothing is absorbed between the two.", "The transition across r²SCAN+U's least direct gap, at the zone-boundary point k = (0.5, 0.5, 0.5), is forbidden or nearly so: its Kane energy 2|p|²/m is under 0.01 eV. The first transition at that point whose mean Kane energy is 1 eV or more lies 1.84 eV higher.", "Direct absorption that is under 1 per μm, but can still matter in a thick piece, begins at the least direct gap of 4.10 eV.", "Some polarisation reaches 1 per μm at 4.76 eV, and each has done so by 4.93 eV. But they don't all reach it at once until 5.12 eV.", "Up to 11 eV, the mean ε₂, smoothed by 0.1 eV, has peaks of 4.9 at 6.5 eV and 5.8 at 8.3 eV.", "The remaining notes are on the crystal's structure and ground state.", "The magnetic order is undecided, since the lowest states are too close to rank with confidence."]}, "run_times": {"this_property": ["HSE06 single point with band energies (12 atoms, 24 k-points, bands at 5 k-points, spin-polarised): 20 min on 16 vCPUs (Intel Xeon).", "r²SCAN+U single point with independent-particle optics, 2 runs (12 atoms, 96 k-points, spin-polarised): 92 s (1 k-point for the optics, 36 empty bands) and 21 min (78 empty bands, k·p interpolation between the k-points) on 16 vCPUs (Intel Xeon).", "Together these used 11 vCPU-hours."]}}